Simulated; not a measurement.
{"formula": "La3Al9Ge2", "space_group": "Immm", "property": "optical response and colour of a metal", "method": {"name": "r²SCAN", "program": "dft", "known_error": "In our tests on 21 metals, its reflectance near 633 nm missed the measured one by 4 percentage points in the median, but by 19 to 28 in copper, TiN and AuAl₂, and in an earlier test by 38 in VN."}, "notes": ["The spectrum is that of independent particles, without local fields or spin–orbit coupling. The free electrons' damping isn't calculated, but taken as 0.1 eV. The transitions between bands are smeared by 0.1 eV, and their lifetimes, which would smooth peaks and dips, are left out.", "A reflectance is a flat surface's at normal incidence, and the colour is that of its mirror reflection in daylight. They and ε are means over polarisations. The film is free-standing and has that mean ε, and the sunlight is AM1.5G. The sphere is far smaller than the wavelength, and a value for a range is a mean over photon energy.", "r²SCAN misplaces the f levels of La, so the transitions from or to them are unreliable.", "The lowest plasmon is taken as the first energy at which ε₁ rises through zero with an ε₂ under 2, or under 5 if that zero is sharp. The strongest peak of energy loss can lie far higher. Over 8 eV ε₁ often grazes zero, so the plasmon can be many eV wide, and another zero could have counted. Its energy hasn't been tested against measurement."], "values": {"unscreened_plasma_energy_of_free_electrons_eV": 4.35, "least_unscreened_plasma_energy_over_polarisations_eV": 3.58, "polarisation_of_plasmon_and_onset": "along c", "lowest_plasmon_eV": 13.85, "interband_onset_eV": null, "reflectance_percent": {"450 nm": 65, "550 nm": 64, "633 nm": 66, "650 nm": 66}, "permittivity_at_633_nm": {"ε1": -9.6, "ε2": 27}, "interband_ε2": {"0.5 eV": 109, "0.75 eV": 78, "1 eV": 59, "1.25 eV": 45, "1.5 eV": 35, "2 eV": 26, "3 eV": 17, "5 eV": 6.4}, "plasmonic_quality_−ε1/ε2_at_633_nm": 0.36, "colour_CIELAB": {"L*": 84, "a*": 1, "b*": 0, "C*": 1}, "sunlight_absorbed_by_an_opaque_piece_percent": 31, "daylight_through_a_10_nm_film_percent": 16, "width_of_hyperbolic_range_eV": 0.0, "absorption_of_a_small_sphere_in_water_um2_per_um3": {"400 to 700 nm": 11, "700 to 1350 nm": 3.3}, "mean_interband_ε2_from_800_to_2500_nm": 62}, "structure": {"cell": {"a": 4.542, "b": 9.923, "c": 13.128}, "sites": [["La", "2a", 0, 0, 0], ["La", "4i", 0, 0, 0.3179], ["Al", "2d", 0.5, 0, 0.5], ["Al", "8l", 0, 0.2714, 0.1396], ["Al", "8l", 0, 0.366, 0.334], ["Ge", "4h", 0, 0.222, 0.5]], "relaxed_in": "r²SCAN", "starting_structure": "a calculated one from the Alexandria database"}, "ground_state": {"method": "r²SCAN", "program": "dft", "energy_above_hull_meV_per_atom": 109, "magnetic_order": "none"}, "notes_on_the_results": {"notes": ["The free electrons' plasma energy is 4.35 eV (4.6 along a, 3.6 along b and 4.7 along c). The plasmon is given for light polarised along c, where the crystal conducts best. With the transitions between bands, the lowest plasmon lies at 13.85 eV, where that polarisation's ε₁ rises through zero and ε₂, with the free electrons' part, is 0.15.", "For light polarised along c, the ε₂ of the transitions between bands is already over 1 at 0.3 eV, the lowest energy that is looked at, so no onset is given. A clear window, in which it stays under 1 just above the plasmon, is looked for only where the plasmon lies under 5 eV.", "At 633 nm, depending on the polarisation, it reflects 67% along a, 63% along b and 68% along c, a contrast of 5 points.", "The absorption of a small sphere of it in water has no strong, clear peak between 0.5 and 5 eV, but rises to 75 μm² per μm³ by 5 eV. The sphere's plasmon needs ε₁ near −3.5 and a small ε₂."]}, "run_times": {"this_property": ["r²SCAN single point with independent-particle optics (14 atoms, 288 k-points, 144-point k-mesh for the optics, 166 bands, k·p interpolation between the k-points): 41 s on 16 vCPUs (AMD EPYC)."]}}